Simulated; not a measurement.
{"molecule": "Hf(SiH3)(OMe)3", "what": "How trimethoxo(silyl)hafnium ionises, takes up an electron and breaks into ions, in the gas", "formula": "C3H12HfO3Si", "ligands": {"SiH3": "silyl", "OMe": "methoxo"}, "about": "Each species is calculated as one molecule in vacuum, in its lowest form found. Molecules are chosen to fill series, and some have never been made.", "series": ["The ions of M(SiH3)(OMe)3, in the gas", "The ions of Hf(OMe)3X, in the gas", "The ions of Hf(SiH3)X3, in the gas", "The ions of Hf(SiH3)₄₋ₙ(OMe)ₙ, in the gas", "Ions by the loss of SiH3 from M(SiH3)(OMe)3, in the gas", "Ions by the loss of X from Hf(OMe)3X, in the gas", "Ions by the loss of SiH3 from Hf(SiH3)X3, in the gas", "Ions by the loss of OMe from M(SiH3)(OMe)3, in the gas", "Ions by the loss of OMe from Hf(OMe)3X, in the gas", "Ions by the loss of X from Hf(SiH3)X3, in the gas"], "method": {"program": "PySCF 2.15.1, with density fitting. Our own code converges most of its orbitals, by direct minimisation, moves the atoms, and does some of its sums in a faster order.", "structures": "Relaxed in ωB97X-D3(BJ) and def2-TZVP (def2-SVP on C and H past 12 atoms), with core potentials beyond Kr, and with diffuse s and p functions for an anion. Differences of its forces gave the harmonic vibrations. Hirshfeld's charges and spins rest on spherical, spin-restricted Hartree–Fock atoms in their ground configurations, with fractional fillings.", "search": "A neutral's shapes, conformers and spins were searched with the learned potential OrbMol-v2, and then with DFT. Each ion was relaxed in its likely spins, first in def2-SVP, from the neutral's structure, from forms that the potential proposed and, with up to 8 atoms, from stretched and bent ones. It's the lowest form that any start reached, even if its bonds changed. Other isomers weren't searched for, and may lie lower.", "energies": "Differences of single points on those structures, with all electrons and scalar relativity (X2C), in x2c-TZVPPall with diffuse s, p and d functions (on H, x2c-TZVPall with a diffuse s). Each electronic state is the lowest found in ωB97X-D3(BJ), and the other methods start from it. Open shells are unrestricted, and so is a singlet where that was found to lower it. The main method is ωB97M-V, whose VV10 term is added after convergence, and B2GP-PLYP is a double hybrid. Each species has the spin that is lowest in ωB97M-V, unless all three other functionals put another lower. PBE0, and r²SCAN more so, tend to spread a hole or an extra electron too widely, which makes such ions too stable. An anion counts only if it holds its electron, in ωB97M-V and at its own structure, since the energy of one that doesn't depends on the basis.", "shared_terms": "Every method's value includes the same spin–orbit shift, from two-component X2C with Boettger's screening, in a split-valence basis, with 30% exact and 70% non-collinear Slater exchange, whose spin part is scaled where a transition metal's spin would otherwise change. In tests that scaling itself lowered a state by up to 0.14 eV (2% of an ionisation energy), and which states had it isn't recorded. The shift can also miss much of a degenerate level's lowering, which matters most in small radicals of heavy metals. Adiabatic values and thresholds are for 0 K, with the same unscaled zero-point energies. Vertical ones have none. An affinity is positive where the anion lies below the neutral.", "neutrals_whose_search_was_refined_in_PBE0-D3(BJ)_in_dft": ["Hf(SiH3)(OMe)3", "Hf(OMe)3", "SiH3", "Hf(SiH3)(OMe)2", "OCH3"]}, "checks_against_measurements": ["On 24 measured vertical ionisation energies of transition metals' compounds (d⁰ and d¹⁰ halides and oxides, metallocenes and two carbonyls), ωB97M-V is off by a mean of 0.22 eV (2.3%), which passes the limit of 5% that was set beforehand, as do its trends. It had no case like this one, so this counts as unchecked.", "On 23 measured adiabatic ionisation energies of transition metals' compounds (small oxides, carbonyls, Cp compounds and three monofluorides), ωB97M-V is off by a mean of 0.22 eV (2.9%), which passes the limit of 5% that was set beforehand, as do its trends. It had no case like this one, so this counts as unchecked.", "On 36 measured adiabatic electron affinities of transition metals' compounds (mostly oxides and carbonyls, with only two halides), ωB97M-V is off by a mean of 0.20 eV (9.8%), which passes the limit of 12% that was set beforehand, as do its trends. It had no case like this one, so this counts as unchecked.", "On 14 measured vertical detachment energies (two thirds of them of metal halides' closed-shell anions), ωB97M-V is off by a mean of 0.13 eV (2.7%), but that is too few to judge. It gave no value for 1 more. Its mean signed error is -2.0%, and its largest is 0.22 eV. Its differences between related molecules are 17% off, and 5 of the 5 that are clearly not zero have the right sign. The other methods' mean errors are PBE0-D3(BJ) 11.1% on 14, r²SCAN-D4 15.0% on 14, B2GP-PLYP-D3(BJ) 5.4% on 14, CCSD(T) 1.2% on 14.", "On 16 measured thresholds of dissociative ionisation (of halomethanes, three hydrides and three carbonyls), ωB97M-V is off by a mean of 0.25 eV (2.1%), which passes the limit of 3% that was set beforehand, as do its trends. It had no case like this one, so this counts as unchecked.", "Vertical affinities and the other thresholds have no check of their own."], "check_of_the_search": "120 of these molecules, of up to 25 atoms, were drawn at random and calculated again from other starts, with twice the search. Of 63 main-group ones, 59 kept their ionisation energies and adiabatic affinity within 0.05 eV (about 0.5% of an ionisation energy), and in 1 a value changed by over 0.2 eV or only one search found the ion. Of 57 with a transition metal, 54 kept their ionisation energies and adiabatic affinity within 0.05 eV (about 0.5% of an ionisation energy), and in none a value changed by over 0.2 eV or only one search found the ion.", "check_in_a_second_code": "Psi4 1.11 repeated ωB97M-V's single points for 56 small molecules drawn at random, from its own first guess and with no search for the electronic state. Of 99 adiabatic ionisation energies and affinities, 88 agree within 0.02 eV (about 0.2% of an ionisation energy, or 1% of an affinity), and 9 differ by over 0.1 eV. In 8 of those Psi4's total energies are the higher, as they would be if it stopped in a higher state. The median difference is 0.3 meV. ", "ionisation": {"vertical_ionisation_energy": {"eV": {"ωB97M-V": 8.74, "PBE0-D3(BJ)": 8.51, "r²SCAN-D4": 8.38, "B2GP-PLYP-D3(BJ)": 8.51}, "agreement": "They agree on its sign, and span 0.36 eV (4% of ωB97M-V's).", "of_which_eV": {"spin–orbit": 0.0}}, "adiabatic_ionisation_energy": {"eV": {"ωB97M-V": 7.99, "PBE0-D3(BJ)": 7.79, "r²SCAN-D4": 7.7, "B2GP-PLYP-D3(BJ)": 7.76}, "agreement": "They agree on its sign, and span 0.29 eV (4% of ωB97M-V's).", "of_which_eV": {"zero-point": 0.0, "spin–orbit": 0.0}}, "the_ion's_relaxation_from_the_neutral's_structure_in_ωB97M-V_eV": -0.75, "the_orbital_that_is_emptied_in_ωB97M-V": {"percent_on": {"Si 3p": 58, "Hf 5d": 14, "H 1s": 10, "Hf 6s": 8, "beyond the free atoms' filled and partly filled shells": 6}, "rms_radius_Å": 1.6, "without_that_electron_it_is_a": "doublet"}}, "attachment": {"adiabatic_electron_affinity": {"eV": {"ωB97M-V": -0.21, "PBE0-D3(BJ)": -0.16, "r²SCAN-D4": -0.11, "B2GP-PLYP-D3(BJ)": -0.31}, "agreement": "They agree on its sign, and span 0.20 eV (95% of ωB97M-V's).", "of_which_eV": {"zero-point": 0.09, "spin–orbit": -0.03}}, "anion's_vertical_detachment_energy": {"eV": {"ωB97M-V": 0.91, "PBE0-D3(BJ)": 0.96, "r²SCAN-D4": 1.01, "B2GP-PLYP-D3(BJ)": 0.83}, "agreement": "They agree on its sign, and span 0.18 eV (20% of ωB97M-V's).", "of_which_eV": {"spin–orbit": 0.0}}, "the_extra_electron's_orbital_in_the_relaxed_anion_in_ωB97M-V": {"percent_on": {"Hf 5d": 54, "Hf 6s": 21, "H 1s": 5, "beyond the free atoms' filled and partly filled shells": 11}, "rms_radius_Å": 2.1, "without_that_electron_it_is_a": "singlet"}, "notes": ["At the neutral's structure, Hf(SiH3)(OMe)3⁻ isn't bound in these calculations, so no vertical affinity is given.", "In ωB97M-V the anion lies above the neutral and a free electron, so it's at best metastable.", "With its dipole of 4.0 D in ωB97M-V, the neutral may hold an electron very weakly at its own structure, farther out than these bases reach."]}, "breaking": {"a_threshold_is": "The least energy that an electron has to bring, for two parts at rest in their lowest forms. An ion can appear later than that, since no barrier or rate of breaking is calculated, and attachment happens only at the molecule's resonances, which aren't calculated either. A negative threshold means that the step gives out energy. To break a bond into neutrals or an ion pair, an electron usually has to excite the molecule first, which can take several eV more than the energy given. Only the breaks that are listed were calculated, and another, such as one within a ligand or the loss of H2 or HX, may need less.", "breaks": [{"parts": [{"species": "Hf(OMe)3", "name": "trimethoxohafnium", "spins": {"Hf(OMe)3": "doublet", "Hf(OMe)3⁺": "singlet", "Hf(OMe)3⁻": "singlet"}, "in_ωB97M-V_eV": {"adiabatic ionisation energy": 5.93, "adiabatic electron affinity": 0.34}}, {"species": "SiH3", "name": "silyl radical", "spins": {"SiH3": "doublet", "SiH3⁺": "singlet", "SiH3⁻": "singlet"}, "in_ωB97M-V_eV": {"adiabatic ionisation energy": 7.97, "adiabatic electron affinity": 1.45}}], "thresholds": [{"bond dissociation energy at 0 K": "Hf(SiH3)(OMe)3 → Hf(OMe)3 + SiH3", "eV": {"ωB97M-V": 2.97, "PBE0-D3(BJ)": 2.85, "r²SCAN-D4": 2.72, "B2GP-PLYP-D3(BJ)": 2.95}, "agreement": "They agree on its sign, and span 0.25 eV (8% of ωB97M-V's).", "of_which_eV": {"zero-point": -0.09, "spin–orbit": 0.03}}, {"dissociative ionisation": "e⁻ + Hf(SiH3)(OMe)3 → Hf(OMe)3⁺ + SiH3 + 2 e⁻", "eV": {"ωB97M-V": 8.9, "PBE0-D3(BJ)": 8.82, "r²SCAN-D4": 8.72, "B2GP-PLYP-D3(BJ)": 8.85}, "agreement": "They agree on its sign, and span 0.18 eV (2% of ωB97M-V's).", "of_which_eV": {"zero-point": -0.04, "spin–orbit": -0.01}, "dissociation_energy_of_Hf(SiH3)(OMe)3⁺_into_these_in_ωB97M-V_eV": 0.92}, {"dissociative ionisation": "e⁻ + Hf(SiH3)(OMe)3 → Hf(OMe)3 + SiH3⁺ + 2 e⁻", "eV": {"ωB97M-V": 10.94, "PBE0-D3(BJ)": 11.07, "r²SCAN-D4": 11.06, "B2GP-PLYP-D3(BJ)": 10.97}, "agreement": "They agree on its sign, and span 0.13 eV (1% of ωB97M-V's).", "of_which_eV": {"zero-point": -0.06, "spin–orbit": 0.03}, "dissociation_energy_of_Hf(SiH3)(OMe)3⁺_into_these_in_ωB97M-V_eV": 2.96}, {"dissociative attachment": "e⁻ + Hf(SiH3)(OMe)3 → Hf(OMe)3⁻ + SiH3", "eV": {"ωB97M-V": 2.63, "PBE0-D3(BJ)": 2.56, "r²SCAN-D4": 2.5, "B2GP-PLYP-D3(BJ)": 2.58}, "agreement": "They agree on its sign, and span 0.13 eV (5% of ωB97M-V's).", "of_which_eV": {"zero-point": -0.15, "spin–orbit": 0.04}, "dissociation_energy_of_Hf(SiH3)(OMe)3⁻_into_these_in_ωB97M-V_eV": 2.42}, {"dissociative attachment": "e⁻ + Hf(SiH3)(OMe)3 → Hf(OMe)3 + SiH3⁻", "eV": {"ωB97M-V": 1.52, "PBE0-D3(BJ)": 1.53, "r²SCAN-D4": 1.45, "B2GP-PLYP-D3(BJ)": 1.71}, "agreement": "They agree on its sign, and span 0.26 eV (17% of ωB97M-V's).", "of_which_eV": {"zero-point": -0.14, "spin–orbit": 0.03}, "dissociation_energy_of_Hf(SiH3)(OMe)3⁻_into_these_in_ωB97M-V_eV": 1.31}, {"ion pair": "e⁻ + Hf(SiH3)(OMe)3 → Hf(OMe)3⁺ + SiH3⁻ + e⁻", "eV": {"ωB97M-V": 7.45, "PBE0-D3(BJ)": 7.5, "r²SCAN-D4": 7.44, "B2GP-PLYP-D3(BJ)": 7.61}, "agreement": "They agree on its sign, and span 0.17 eV (2% of ωB97M-V's).", "of_which_eV": {"zero-point": -0.09, "spin–orbit": -0.01}}]}, {"parts": [{"species": "Hf(SiH3)(OMe)2", "name": "dimethoxo(silyl)hafnium", "spins": {"Hf(SiH3)(OMe)2": "doublet", "Hf(SiH3)(OMe)2⁺": "singlet", "Hf(SiH3)(OMe)2⁻": "singlet"}, "in_ωB97M-V_eV": {"adiabatic ionisation energy": 6.05, "adiabatic electron affinity": 0.56}}, {"species": "OCH3", "name": "methoxy radical", "spins": {"OCH3": "doublet", "OCH3⁺": "singlet", "OCH3⁻": "singlet"}, "in_ωB97M-V_eV": {"adiabatic ionisation energy, to OCH3⁺ (rearranged)": 7.17, "adiabatic electron affinity": 1.46}, "notes": ["OCH3⁺ has 1 stretched or broken C–H bond (1.89 Å) and 1 new O–H contact at a bonding distance (0.98 Å).", "In the search's def2-SVP, the lowest form with the neutral's bonds is a triplet 3.5 eV higher, which may not be a minimum."]}], "thresholds": [{"bond dissociation energy at 0 K": "Hf(SiH3)(OMe)3 → Hf(SiH3)(OMe)2 + OCH3", "eV": {"ωB97M-V": 5.42, "PBE0-D3(BJ)": 5.24, "r²SCAN-D4": 5.24, "B2GP-PLYP-D3(BJ)": 5.54}, "agreement": "They agree on its sign, and span 0.30 eV (6% of ωB97M-V's).", "of_which_eV": {"zero-point": -0.15, "spin–orbit": 0.04}}, {"dissociative ionisation": "e⁻ + Hf(SiH3)(OMe)3 → Hf(SiH3)(OMe)2⁺ + OCH3 + 2 e⁻", "eV": {"ωB97M-V": 11.47, "PBE0-D3(BJ)": 11.27, "r²SCAN-D4": 11.29, "B2GP-PLYP-D3(BJ)": 11.51}, "agreement": "They agree on its sign, and span 0.24 eV (2% of ωB97M-V's).", "of_which_eV": {"zero-point": -0.1, "spin–orbit": 0.02}, "dissociation_energy_of_Hf(SiH3)(OMe)3⁺_into_these_in_ωB97M-V_eV": 3.49}, {"dissociative ionisation": "e⁻ + Hf(SiH3)(OMe)3 → Hf(SiH3)(OMe)2 + OCH3⁺ (rearranged) + 2 e⁻", "eV": {"ωB97M-V": 12.6, "PBE0-D3(BJ)": 12.61, "r²SCAN-D4": 12.68, "B2GP-PLYP-D3(BJ)": 12.72}, "agreement": "They agree on its sign, and span 0.12 eV (1% of ωB97M-V's).", "of_which_eV": {"zero-point": -0.04, "spin–orbit": 0.04}, "dissociation_energy_of_Hf(SiH3)(OMe)3⁺_into_these_in_ωB97M-V_eV": 4.61}, {"dissociative attachment": "e⁻ + Hf(SiH3)(OMe)3 → Hf(SiH3)(OMe)2⁻ + OCH3", "eV": {"ωB97M-V": 4.86, "PBE0-D3(BJ)": 4.74, "r²SCAN-D4": 4.79, "B2GP-PLYP-D3(BJ)": 4.95}, "agreement": "They agree on its sign, and span 0.21 eV (4% of ωB97M-V's).", "of_which_eV": {"zero-point": -0.21, "spin–orbit": 0.04}, "dissociation_energy_of_Hf(SiH3)(OMe)3⁻_into_these_in_ωB97M-V_eV": 4.65}, {"dissociative attachment": "e⁻ + Hf(SiH3)(OMe)3 → Hf(SiH3)(OMe)2 + OCH3⁻", "eV": {"ωB97M-V": 3.96, "PBE0-D3(BJ)": 3.87, "r²SCAN-D4": 3.85, "B2GP-PLYP-D3(BJ)": 4.04}, "agreement": "They agree on its sign, and span 0.19 eV (5% of ωB97M-V's).", "of_which_eV": {"zero-point": -0.18, "spin–orbit": 0.04}, "dissociation_energy_of_Hf(SiH3)(OMe)3⁻_into_these_in_ωB97M-V_eV": 3.75}, {"ion pair": "e⁻ + Hf(SiH3)(OMe)3 → Hf(SiH3)(OMe)2⁺ + OCH3⁻ + e⁻", "eV": {"ωB97M-V": 10.01, "PBE0-D3(BJ)": 9.89, "r²SCAN-D4": 9.9, "B2GP-PLYP-D3(BJ)": 10.01}, "agreement": "They agree on its sign, and span 0.12 eV (1% of ωB97M-V's).", "of_which_eV": {"zero-point": -0.13, "spin–orbit": 0.02}}]}], "notes": ["In ωB97M-V the lowest dissociative ionisation here is e⁻ + Hf(SiH3)(OMe)3 → Hf(OMe)3⁺ + SiH3 + 2 e⁻, at 8.90 eV. It's the lowest in the other methods too.", "In ωB97M-V the lowest dissociative attachment here is e⁻ + Hf(SiH3)(OMe)3 → Hf(OMe)3 + SiH3⁻, at 1.52 eV. It's the lowest in the other methods too."]}, "structures": [{"species": "Hf(SiH3)(OMe)3", "spin": "singlet", "in_ωB97X-D3(BJ)": {"parts": [{"part": "Hf", "count": 1, "Hirshfeld_charge_e": 0.76}, {"part": "SiH3", "count": 1, "distances_Å": {"Hf–Si": 2.73}, "Hirshfeld_charge_e": -0.21}, {"part": "OMe", "count": 3, "distances_Å": {"Hf–O": 1.917}, "Hirshfeld_charge_e": -0.18}], "angles_degrees": {"O–Hf–O": [114], "O–Hf–Si": [105]}, "zero_point_energy_eV": 4.054, "atoms_Å": "Hf 0.000 0.000 0.000; Si -1.768 -0.435 2.034; H -1.404 0.280 3.299; H -3.161 0.011 1.715; H -1.891 -1.878 2.417; C -1.108 -1.697 -2.620; O -0.693 -1.002 -1.481; H -1.134 -1.029 -3.498; H -0.423 -2.535 -2.838; H -2.121 -2.108 -2.468; C 2.951 -1.096 1.032; O 1.677 -0.658 0.656; H 3.650 -0.245 1.105; H 3.350 -1.815 0.297; H 2.907 -1.594 2.016; C 0.023 3.263 -0.570; O -0.027 1.897 -0.276; H -0.305 3.452 -1.607; H -0.641 3.823 0.111; H 1.049 3.652 -0.450"}}, {"species": "Hf(SiH3)(OMe)3⁺", "spin": "doublet", "⟨S²⟩_in_ωB97M-V": 0.75, "starts_relaxed": {"by the learned potential": 32, "by DFT": 3}, "in_ωB97X-D3(BJ)": {"parts": [{"part": "Hf", "count": 1, "Hirshfeld_charge_e": 0.93, "Hirshfeld_spin": 0.32}, {"part": "SiH3", "count": 1, "distances_Å": {"Hf–Si": 2.996}, "Hirshfeld_charge_e": 0.39, "Hirshfeld_spin": 0.67}, {"part": "OMe", "count": 3, "distances_Å": {"Hf–O": 1.891}, "Hirshfeld_charge_e": -0.11, "Hirshfeld_spin": 0.0}], "angles_degrees": {"O–Hf–O": [116], "O–Hf–Si": [101, 102]}, "zero_point_energy_eV": 4.052, "atoms_Å": "Hf 0.000 0.000 0.000; Si -0.983 -0.905 2.682; H -0.177 -0.057 3.585; H -2.416 -0.566 2.549; H -0.627 -2.338 2.615; C -1.726 -1.803 -2.158; O -1.045 -1.083 -1.145; H -1.002 -2.360 -2.771; H -2.426 -2.513 -1.691; H -2.290 -1.107 -2.796; C 3.236 -0.645 -0.038; O 1.843 -0.415 0.080; H 3.766 0.315 -0.137; H 3.438 -1.268 -0.922; H 3.597 -1.166 0.861; C -0.688 3.224 -0.142; O -0.436 1.839 0.024; H 0.259 3.759 -0.305; H -1.353 3.382 -1.004; H -1.173 3.617 0.764"}}, {"species": "Hf(SiH3)(OMe)3⁻", "spin": "doublet", "⟨S²⟩_in_ωB97M-V": 0.75, "starts_relaxed": {"by the learned potential": 32, "by DFT": 3}, "in_ωB97X-D3(BJ)": {"parts": [{"part": "Hf", "count": 1, "Hirshfeld_charge_e": 0.47, "Hirshfeld_spin": 0.75}, {"part": "SiH3", "count": 1, "distances_Å": {"Hf–Si": 2.788}, "Hirshfeld_charge_e": -0.49, "Hirshfeld_spin": 0.14}, {"part": "OMe", "count": 2, "distances_Å": {"Hf–O": 1.986}, "Hirshfeld_charge_e": -0.31, "Hirshfeld_spin": 0.03}, {"part": "OMe", "count": 1, "distances_Å": {"Hf–O": 1.982}, "Hirshfeld_charge_e": -0.35, "Hirshfeld_spin": 0.05}], "angles_degrees": {"O–Hf–O": [104, 129], "O–Hf–Si": [88, 150]}, "zero_point_energy_eV": 3.965, "atoms_Å": "Hf 0.000 0.000 0.000; Si 1.335 1.301 -2.073; H 2.738 0.833 -2.400; H 1.542 2.797 -1.943; H 0.710 1.247 -3.469; C 0.649 -2.353 -2.133; O 0.339 -1.716 -0.940; H 1.256 -3.263 -1.951; H -0.266 -2.670 -2.675; H 1.226 -1.697 -2.815; C -2.120 2.207 -1.068; O -1.499 1.280 -0.243; H -2.960 1.752 -1.632; H -1.419 2.637 -1.810; H -2.539 3.047 -0.477; C 0.154 -0.626 3.261; O -0.109 -0.510 1.912; H 0.175 -1.689 3.581; H -0.619 -0.114 3.873; H 1.134 -0.181 3.530"}}], "run_times": ["ωB97X-D3(BJ) relaxations of a neutral species, with its vibrations, and its single points in four functionals and with spin–orbit coupling, and its ions at that structure, its Hartree–Fock orbitals and its dipole in small fields, in PySCF, 3 runs (15 to 20 atoms): 958 to 1,659 s each on 8 vCPUs (AMD EPYC).", "search over the ions' shapes, conformers and spins, with the learned potential OrbMol-v2, 5 runs (4 to 20 atoms): 14 to 132 s each on 4 vCPUs (AMD EPYC).", "ωB97X-D3(BJ) relaxations of a cation, with its vibrations, and its single points in four functionals and with spin–orbit coupling, in PySCF, 3 runs (15 to 20 atoms): 555 to 1,224 s each on 8 vCPUs (AMD EPYC, Intel Xeon).", "ωB97X-D3(BJ) relaxations of an anion, with its vibrations, and its single points in four functionals and with spin–orbit coupling, in PySCF, 3 runs (15 to 20 atoms): 1,058 to 3,403 s each on 8 vCPUs (AMD EPYC, Intel Xeon).", "ωB97X-D3(BJ) relaxations of a neutral species, with its vibrations, and its single points in four functionals and with spin–orbit coupling, and its ions at that structure, its Hartree–Fock orbitals and its dipole in small fields, in PySCF, 2 runs (4 to 5 atoms): 38 to 64 s each on 4 vCPUs (AMD EPYC, Intel Xeon).", "ωB97X-D3(BJ) relaxations of a cation, with its vibrations, and its single points in four functionals and with spin–orbit coupling, in PySCF, 2 runs (4 to 5 atoms): 35 to 71 s each on 4 vCPUs (AMD EPYC).", "ωB97X-D3(BJ) relaxations of an anion, with its vibrations, and its single points in four functionals and with spin–orbit coupling, in PySCF, 2 runs (4 to 5 atoms): 55 to 70 s each on 4 vCPUs (AMD EPYC)."]}